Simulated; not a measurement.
{"formula": "Ti2RhPd", "space_group": "P4/mmm", "property": "Bader charges", "method": {"name": "r²SCAN, with Bader's analysis of the density", "program": "our DFT code", "known_error": "In our tests on over 100 crystals, our DFT code's and VASP's mean charges of an element differed by 0.01 e in the median, and by about 0.3 e at most, in perchlorates, where our DFT code's match a calculation with all the electrons."}, "notes": ["A Bader charge is not an oxidation state: in a salt it's usually smaller, and in an alloy it also counts how the atoms share the space.", "Our own script averages the atoms' charges, and gives any maximum of the density on a bond between two like atoms of a non-metal or metalloid to those atoms.", "Electrons between the atoms, as in an electride, count as an atom's unless the density has a maximum there.", "The remaining notes are on the crystal's structure and ground state.", "r²SCAN can give a metal moments that are too large, or that the real one lacks, and can choose the wrong order."], "structure": {"cell": {"a": 2.872, "c": 7.332}, "sites": [["Ti", "2g", 0, 0, 0.238], ["Rh", "1c", 0.5, 0.5, 0], ["Pd", "1d", 0.5, 0.5, 0.5]], "relaxed_in": "r²SCAN", "starting_structure": "a calculated one from the Alexandria database"}, "values": {"mean_charges_e": {"Ti": 1.33, "Rh": -1.47, "Pd": -1.19}, "mean_basin_volumes_Å3": {"Ti": 10.3, "Rh": 19.7, "Pd": 20.2}}, "ground_state": {"method": "r²SCAN", "program": "our DFT code", "energy_above_hull_meV_per_atom": 30, "magnetic_order": "antiferromagnetic"}, "run_times": {"this_property": ["Our DFT code, r²SCAN single point with Bader charges (4 atoms, 3,468 k-points, spin-polarised): 1.9 min on 4 vCPUs (AMD EPYC)."]}}